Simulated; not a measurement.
{"formula": "Ba3Rh2O9", "space_group": "R-3c", "property": "magnetic ground state among collinear orders", "method": {"name": "r²SCAN", "program": "dft", "known_error": "On insulators without a U in our tests, it told rightly whether a magnet has a net moment or is an antiferromagnet in 124 of 135, missed measured ordered moments by 0.4 μB on average, and gave an order to 9 of 22 that really have none. Its competing phases and elements may have used any of our builds. Put on one zero, their energies agreed within 0.13 meV per atom in nine of ten, but about one magnetic run in fifty ended in another state."}, "notes": ["The moments are spins alone, and a site's is that within a sphere whose radius is about 0.4 of its atom's shortest bond. That holds only a third to three quarters of a 4d or 5d ion's spin.", "A label such as O2 counts that element's sites, in the structure's order."], "caution": "Some of these results are doubtful; see the notes after them.", "structure": {"cell": {"a": 10.002, "c": 13.884}, "sites": [["Ba", "18e", 0.3337, 0, 0.25], ["Rh", "12c", 0, 0, 0.1494], ["O", "18e", 0.851, 0, 0.25], ["O", "36f", 0.0007, 0.1625, 0.4132]], "relaxed_in": "r²SCAN", "starting_structure": "a calculated one from the Alexandria database"}, "values": {"magnetic_order": "antiferromagnetic", "kind_of_order_is_decided_in_this_method": true, "net_moment_μB_per_formula_unit": 0.0, "site_moments_μB": {"Rh": [1.03, -1.03], "O2": [0.36, -0.36]}, "list_of_orders": [{"order": "the ground state's order (spins opposed in all of the Rh–Rh pairs at 2.77 Å, all at 4.18 Å and all at 5.80 Å)", "energy_meV_per_magnetic_atom": -68}, {"order": "spins opposed in all of the Rh–Rh pairs at 2.77 Å, all at 4.18 Å and 1/3 at 5.80 Å", "energy_meV_per_magnetic_atom": -61}, {"order": "spins opposed in none of the Rh–Rh pairs at 2.77 Å, all at 4.18 Å and all at 5.80 Å", "energy_meV_per_magnetic_atom": -45}, {"order": "spins opposed in all of the Rh–Rh pairs at 2.77 Å, half at 4.18 Å and half at 5.80 Å", "energy_meV_per_magnetic_atom": -44}, {"order": "parallel spins", "energy_meV_per_magnetic_atom": 0}]}, "ground_state": {"method": "r²SCAN", "program": "dft", "energy_above_hull_meV_per_atom": 0}, "notes_on_the_results": {"notes": ["By their coarse meshes of k-points, the list's energies can be several meV off.", "Spins are opposed in all of the Rh–Rh pairs at 2.79 Å. The spins form alternating (012) layers, 2.2 to 3.2 Å apart.", "This is the lowest state found from 11 collinear starts. The list's distances and energies, per Rh, are from rougher runs with fewer k-points, on the structure relaxed from parallel spins. With the two compared states relaxed and with the full k-points, this state lies 73 meV per Rh below parallel spins. The list leaves out further states, from −44 up.", "Without a U, the gap in r²SCAN of a compound with moments on an open d shell can be several times too narrow.", "The ground state leaves out spin–orbit coupling, which is strong on Rh, and can change or remove the moments, and with them the order and any gap."]}}